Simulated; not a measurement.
{"formula": "In3AlO6", "space_group": "R-3", "property": "point defect", "of": {"defect": "interstitial H"}, "method": {"name": "HSE06 supercell at one k-point, with the atoms held where r²SCAN left them after a search in PBEsol, and corrected for its size", "program": "VASP 6.6.1, with our DFT code for the band gap and the permittivities, and pydefect 0.10.1 for the correction", "known_error": "Hydrogen's levels were 0.09 eV from measured ones on average in eight semiconductors, though in wide gaps it came out deep where a shallow state is also seen."}, "notes": ["Charges from +1 to −1 were calculated, in a supercell of 80 atoms whose images lie 10.5 Å apart. There, at one mean-value k-point, away from Γ, VASP relaxed twelve defect structures with PBEsol, and then, with r²SCAN, the best at each charge that the defect held. A relaxation stops, often at its first step in the second functional, once it is predicted to gain under 4 meV more in the first or 8 meV in the second, and that gain is counted. One that runs out of steps may have up to 50 meV left. The size correction (after Kumagai and Oba) uses a static permittivity of 10.0 to 11.1 by axis.", "Only its likeliest places were calculated, so a lower one may have been missed. Only the nearest neighbours are listed, so longer bonds may be left out.", "The remaining notes are on the crystal's structure and ground state.", "The gap of an oxide of Zn, Cd, In or tetravalent Sn in r²SCAN is often half the real one."], "caution": "Some of these results are doubtful; see the notes after them.", "values": {"host_band_gap_eV": 3.34, "stable_charges": [1, 0], "transition_levels": [{"charges": "+1/0", "above_valence_band_eV": 3.31, "below_conduction_band_eV": 0.03, "kind": "shallow donor"}]}, "structure": {"cell": {"a": 8.851, "c": 10.459}, "sites": [["In", "18f", 0.0422, 0.267, 0.2066], ["Al", "3a", 0, 0, 0], ["Al", "3b", 0, 0, 0.5], ["O", "18f", 0.0246, 0.1979, 0.4031], ["O", "18f", 0.0265, 0.1829, 0.8877]], "relaxed_in": "r²SCAN", "starting_structure": "a calculated one from the Alexandria database"}, "ground_state": {"method": "r²SCAN", "program": "our DFT code", "energy_above_hull_meV_per_atom": 25, "magnetic_order": "none"}, "notes_on_the_results": {"notes": ["VASP then ran HSE06 on two of the defect's structures and on the perfect cell, with the atoms held. Those are the states that were stable in r²SCAN or might become so, and the hybrid hasn't tested any other charge. The valence-band top is the perfect cell's highest level, moved by r²SCAN's step from its k-point to the true top, and the gap of 3.3 eV is HSE06's by our DFT code.", "As the Fermi level rises through the gap, the defect's charge goes from +1 to 0. (+1/0) is shallow: no deeper state of its electron was found, and a hydrogen-like model with a calculated band mass of 0.25 free-electron masses binds it by roughly 0.03 eV. No negative state was found to be stable in the gap.", "Counting from the valence-band top, the study from r²SCAN's energies, in the same gap, has (+1/0) shallow, about 0.03 eV from the conduction-band bottom by a hydrogen-like model.", "At a charge of +1, it has 1 O at 0.98 Å.", "In HSE06 some of the charge is in a band at a charge of 0, so that state is left out.", "These further numbers aren't settled. A state at a charge of 0 isn't counted, since some of the charge is in a band. If it is counted, then by HSE06's own states, at +1 and 0, (+1/0) lies 0.50 eV inside the conduction band. The energy of so spread an electron depends on the cell. At its one k-point, the perfect crystal's lowest empty level lies 0.82 eV above the conduction-band bottom, and the electron gains up to 0.14 eV by exchange with itself.", "A shallow level's depth isn't the hybrid's own, since the model takes its mass and permittivity from the study in r²SCAN. HSE06 often makes so wide a gap too narrow, by a few tenths of an eV or, in the widest, by over 2 eV, so levels may lie further from one edge or both than is given, and one just inside the true gap may be missed."]}, "run_times": {"this_property": ["Our DFT code, r²SCAN single point (20 atoms, 54 k-points): 8 s on 4 vCPUs (AMD EPYC).", "Our DFT code, HSE06 single point with band energies (20 atoms, 54 k-points, bands at 2 k-points): 81 s on 16 vCPUs (AMD EPYC).", "Our DFT code, r²SCAN single point with band energies (20 atoms, 81 k-points, bands at 4 k-points): 9 s on 4 vCPUs (AMD EPYC).", "Our DFT code, r²SCAN DFPT Γ-point phonons, permittivity and Born charges with their ground state (20 atoms, 81 k-points, further k-points of its own for the field's response): 68 s on 16 vCPUs (AMD EPYC).", "pydefect, finite-size charge corrections, 13 runs: 2 s each on 4 vCPUs, summing to 26 s.", "Its runs, timed or not, include those on the perfect crystal, and the semilocal search for the defect's structures."]}}